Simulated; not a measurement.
{"formula": "ScCr6Si6", "space_group": "P6/mmm", "property": "optical response and colour of a metal", "method": {"name": "r²SCAN", "program": "dft", "known_error": "In our tests on 21 metals, its reflectance near 633 nm missed the measured one by 4 percentage points in the median, but by 19 to 28 in copper, TiN and AuAl₂, and in an earlier test by 38 in VN."}, "notes": ["The spectrum is that of independent particles, without local fields or spin–orbit coupling. The free electrons' damping isn't calculated, but taken as 0.1 eV. The transitions between bands are smeared by 0.1 eV, and their lifetimes, which would smooth peaks and dips, are left out.", "A reflectance is a flat surface's at normal incidence, and the colour is that of its mirror reflection in daylight. They and ε are means over polarisations. The film is free-standing and has that mean ε, and the sunlight is AM1.5G. The sphere is far smaller than the wavelength, and a value for a range is a mean over photon energy.", "The lowest plasmon is taken as the first energy at which ε₁ rises through zero with an ε₂ under 2, or under 5 if that zero is sharp. The strongest peak of energy loss can lie far higher. Over 8 eV ε₁ often grazes zero, so the plasmon can be many eV wide, and another zero could have counted. Its energy hasn't been tested against measurement.", "The remaining notes are on the crystal's structure and ground state.", "r²SCAN puts the magnetic metals Cr, Fe and Co too low in energy beside many of their compounds, so one that has been made can seem unstable, most of all where that element is among its competing phases."], "values": {"unscreened_plasma_energy_of_free_electrons_eV": 4.15, "least_unscreened_plasma_energy_over_polarisations_eV": 3.64, "polarisation_of_plasmon_and_onset": "along c", "lowest_plasmon_eV": 20.17, "interband_onset_eV": null, "reflectance_percent": {"450 nm": 45, "550 nm": 49, "633 nm": 49, "650 nm": 49}, "permittivity_at_633_nm": {"ε1": 3.7, "ε2": 18}, "interband_ε2": {"0.5 eV": 55, "0.75 eV": 42, "1 eV": 40, "1.25 eV": 23, "1.5 eV": 20, "2 eV": 18, "3 eV": 12, "5 eV": 13}, "colour_CIELAB": {"L*": 76, "a*": -2, "b*": 4, "C*": 5}, "sunlight_absorbed_by_an_opaque_piece_percent": 45, "daylight_through_a_10_nm_film_percent": 25, "width_of_hyperbolic_range_eV": 0.0, "absorption_of_a_small_sphere_in_water_um2_per_um3": {"400 to 700 nm": 14, "700 to 1350 nm": 5.6}, "mean_interband_ε2_from_800_to_2500_nm": 35}, "structure": {"cell": {"a": 4.897, "c": 8.028}, "sites": [["Sc", "1a", 0, 0, 0], ["Cr", "6i", 0.5, 0, 0.2487], ["Si", "2c", "1/3", "2/3", 0], ["Si", "2d", "1/3", "2/3", 0.5], ["Si", "2e", 0, 0, 0.3492]], "relaxed_in": "r²SCAN", "starting_structure": "a guess, made by putting other elements into another crystal's structure, and relaxing or resizing it with learned potentials"}, "ground_state": {"method": "r²SCAN", "program": "dft", "energy_above_hull_meV_per_atom": 74, "magnetic_order": "none"}, "notes_on_the_results": {"notes": ["The free electrons' plasma energy is 4.15 eV (3.6 across c and 5.0 along c). The plasmon is given for light polarised along c, where the crystal conducts best. That polarisation's ε₁ first rises through zero at 1.86 eV, but with an ε₂ of 20 that is too damped to count as a plasmon. The lowest zero that is sharp, or has little loss, is the plasmon at 20.17 eV.", "For light polarised along c, the ε₂ of the transitions between bands is already over 1 at 0.3 eV, the lowest energy that is looked at, so no onset is given. A clear window, in which it stays under 1 just above the plasmon, is looked for only where the plasmon lies under 5 eV.", "At 633 nm, depending on the polarisation, it reflects 46% across c and 54% along c, a contrast of 8 points.", "The absorption of a small sphere of it in water has no strong, clear peak between 0.5 and 5 eV, but rises to 35 μm² per μm³ by 5 eV. The sphere's plasmon needs ε₁ near −3.5 and a small ε₂.", "From 2.04 eV to 3.15 eV, ε₁ is negative for one polarisation and positive for another, and that is the widest of several such stretches. But to count as hyperbolic it has to be larger in size than ε₂ in both, and no such range is 0.05 eV wide. Within that stretch it comes nearest at 2.45 eV, where ε is 5.4 + 18i across c and −4.8 + 17i along c."]}, "run_times": {"this_property": ["r²SCAN single point with independent-particle optics (13 atoms, 486 k-points, 150 bands, k·p interpolation between the k-points): 1.7 min on 4 vCPUs (AMD EPYC)."]}}